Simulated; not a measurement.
{"formula": "YZn3P3", "space_group": "P6_3/mmc", "property": "band gap under pressure", "method": {"name": "r²SCAN, from cells of slightly less and more volume with the shape and atoms relaxed, at 0 K", "program": "dft", "known_error": "In our tests of r²SCAN on nine mostly stiff crystals without moments, the gap's dE/d ln V was on average 1.0 eV from the measured one and its dE/dP 7 meV per GPa, though a soft crystal's error per GPa can be many times that."}, "caution": "Some of these results are doubtful; see the notes after them.", "values": {"gap_slope_with_pressure_meV_per_GPa": -28.2, "gap_slope_with_log_volume_eV": 2.34, "least_direct_gap_slope_with_log_volume_eV": 0.1, "hydrostatic_bulk_modulus_GPa": 82.9}, "structure": {"cell": {"a": 3.972, "c": 19.798}, "sites": [["Y", "2a", 0, 0, 0], ["Zn", "2c", "1/3", "2/3", 0.25], ["Zn", "4f", "1/3", "2/3", 0.629], ["P", "2d", "1/3", "2/3", 0.75], ["P", "4f", "1/3", "2/3", 0.0848]], "relaxed_in": "r²SCAN", "starting_structure": "a calculated one from the Materials Project"}, "ground_state": {"method": "r²SCAN", "program": "dft", "energy_above_hull_meV_per_atom": 0, "band_gap_eV": 0.44, "magnetic_order": "none"}, "notes_on_the_results": {"notes": ["With 2% less and more volume (steps of 0.02 in ln V), and the shape and atoms relaxed, the pressure changes by +1.73 and −1.59 GPa, which is a bulk modulus of 82.9 GPa. Each 1% of volume changes a by 0.29% and c by 0.42%.", "The r²SCAN gap changes by −48 meV when squeezed and by +45 meV when stretched, so dE/d ln V is 2.34 eV and dE/dP is −28.2 meV per GPa.", "The least direct gap changes by −6 meV when squeezed and by −2 meV when stretched, so its dE/d ln V is 0.10 eV and its dE/dP is −1.2 meV per GPa. The two sides differ, so that slope is rough.", "Its elastic constants didn't settle whether the structure is mechanically stable, and these results are for it with its symmetry kept.", "A slope of under 1 eV in the volume is within the method's error, so even its sign is unsure.", "The remaining notes are on the crystal's structure and ground state.", "In r²SCAN, a gap as narrow as this crystal's is often half the real one, or less."]}, "run_times": {"this_property": ["r²SCAN relaxation in a fixed cell, 5 runs (14 atoms, 200 k-points): from 8 s (1 step) to 17 s (3 steps) on 16 vCPUs, summing to 64 s.", "r²SCAN single point with band energies, 3 runs (14 atoms, 128 k-points, bands at 24 k-points): 14 to 17 s each on 4 vCPUs (AMD EPYC), summing to 45 s.", "Together these used 20 vCPU-minutes."]}}